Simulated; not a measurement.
{"formula": "ZnCoGeO4", "space_group": "P4_122", "property": "piezoelectric response", "method": {"name": "r²SCAN+U (U = 2.3 eV on Co), from the Berry phases and stresses of strained cells, the Born charges and the vibrations at Γ, at 0 K, with those charges from Berry phases, and with the electronic permittivity in HSE06, in its magnetic order and averaged over that order's domains", "program": "dft", "known_error": "In our tests of r²SCAN on three crystals like wurtzite, d₃₃ was 2 to 20% from the measured one, and a soft crystal's coefficients, or those whose electrons' and atoms' parts largely cancel, can be much further off; none of those tests was on a magnet."}, "notes": ["Perturbation theory here doesn't take r²SCAN with spin, so the electronic permittivity, on which k² and g rest in part, is HSE06's. In our tests HSE06's electronic permittivity was 5% below the measured one in MnO, and 7 to 25% below PBEsol+U's in four oxides.", "The coefficients are the independent ones of one structural domain, in Voigt's notation, with x along a and y in the plane of a and b. e is for a held strain, and d for a free crystal. Both change sign in the inverted crystal.", "The remaining notes are on the crystal's structure and ground state.", "In our tests on oxides, the gap in r²SCAN with a U missed measured ones by 0.5 eV on average, and was about as often too wide as too narrow.", "r²SCAN+U can choose the wrong magnetic order, or give one to a crystal that really has none."], "caution": "Some of these results are doubtful; see the notes after them.", "structure": {"cell": {"a": 5.949, "c": 8.215}, "sites": [["Zn", "4c", 0.2511, 0.2511, 0.375], ["Co", "4a", 0, 0.2462, 0], ["Ge", "4b", 0.5, 0.2477, 0], ["O", "8d", 0.0321, 0.2724, 0.7473], ["O", "8d", 0.2709, 0.4794, 0.982]], "relaxed_in": "r²SCAN+U (U = 2.3 eV on Co)", "starting_structure": "a calculated one from the Open Quantum Materials Database"}, "values": {"largest_longitudinal_e_C_per_m2": 0.0, "largest_longitudinal_d_pC_per_N": 0.0, "largest_shear_d_pC_per_N": 0.2, "size_of_hydrostatic_d_pC_per_N": 0.0, "largest_longitudinal_g_mV_m_per_N": 0.0, "largest_thickness_coupling_k2_percent": 0.0, "largest_shear_thickness_coupling_k2_percent": 0.0, "largest_clamped_film_e31f_C_per_m2": 0.02, "largest_harvesting_figure_GPa": 0.01, "e_C_per_m2": {"e14": -0.02}, "d_pC_per_N": {"d14": -0.2}, "elastic_constants_GPa": {"C11": 320, "C12": 107, "C13": 150, "C33": 238, "C44": 101, "C66": 54.1}}, "ground_state": {"method": "r²SCAN+U", "program": "dft", "energy_above_hull_meV_per_atom": 0, "magnetic_order": "antiferromagnetic"}, "notes_on_the_results": {"notes": ["Its symmetry allows a shear response alone, and no longitudinal one. Of e₁₄, −0.01 comes from the electrons with the atoms held, and −0.01 from the atoms' shifts.", "A plate's most nearly longitudinal thickness vibration has a coupling k² of under 0.1%, however the plate is cut. A shear thickness vibration's k² is under 0.1% in any cut.", "In a film that its substrate holds in the plane, the transverse coefficient e₃₁,f, which is the charge on its faces for a stretch in the plane, is up to 0.02 C/m² in size, with the film's normal along (x, y, z) = (0.36, 0.93, 0.12). The harvesting figure e₃₁,f²/ε is under 0.1 GPa.", "The largest shear coefficient of any cut is 0.2 pC/N in size, with the field along any direction normal to c, and the shear in the plane normal to the field. The crystal isn't polar, so an equal pressure on all sides gives no polarisation.", "No total e here reaches 0.1 C/m², and two programs' values can differ by 0.02 C/m², so e and the figures that follow from it are rough.", "A comparison in PBEsol, with a U of 3.32 eV on Co, on the crystal relaxed again, gave no result. One of its runs stopped before its end. That relaxation, and any run in PBEsol with phonons or Berry phases, count in this record's times, but not in its values."]}, "run_times": {"this_property": ["r²SCAN+U finite-difference Γ-point phonons with their ground state (56 atoms, 36 k-points, spin-polarised): 1.9 h on 16 vCPUs (AMD EPYC).", "r²SCAN+U single point with Berry-phase polarisation, 48 runs (56 atoms, spin-polarised): from 37 s (3×3×3 k-mesh) to 13 min (4×4×4 k-mesh) on 16 vCPUs, summing to 5.4 h.", "HSE06 single point (56 atoms, 3×3×3 k-mesh, spin-polarised): 21 min on 16 vCPUs (AMD EPYC).", "HSE06 DFPT permittivity and Born charges with their ground state (56 atoms, 3×3×3 k-mesh, further k-points of its own for the field's response, spin-polarised): 38 min on 32 vCPUs (Intel Xeon).", "PBEsol+U single point, 2 runs (56 atoms, 3×3×3 k-mesh, spin-polarised): 16 to 19 s each on 16 vCPUs.", "PBEsol+U search for the lowest filling of the orbitals (56 atoms, 4 k-points, spin-polarised, light settings): 2.5 min on 16 vCPUs (AMD EPYC).", "PBEsol+U relaxation, 2 runs (56 atoms, spin-polarised): 49 s (96 k-points, 2 steps) and 58 s (3×3×3 k-mesh, 7 steps) on 16 vCPUs.", "PBEsol+U single point with band energies, 2 runs (56 atoms, 96 k-points, spin-polarised): 96 s (bands at 22 k-points) and 2.7 min (bands at 52 k-points) on 16 vCPUs (Intel Xeon).", "PBEsol+U DFPT Γ-point phonons, permittivity and Born charges with their ground state, unfinished (56 atoms, 36 k-points, spin-polarised): 7.5 h on 32 vCPUs (Intel Xeon).", "Together these used 385 vCPU-hours."]}}